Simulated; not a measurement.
{"material": "amorphous SiO₂/largely crystalline HfO₂ with an oxide layer of 75% Nb and 25% Sc", "family": "dipole layers between amorphous silica and largely crystalline hafnia", "design": {"dopant": "Sc", "codopant": "Nb", "share": 75}, "added_cations_1e14_per_cm2": {"Nb": 5.44, "Sc": 1.81}, "method": "Learned potentials made this structure. NEP89 quenched the two films, and PET-MAD relaxed them, and then, with every mass set to 25 u, melted the middle of the stack at 5000 K, held it at 3200 K for 4.5 ps, cooled it to 1400 K in 9 ps and then to 100 K, and relaxed it. r²SCAN at 500 eV (PAW, Γ point, dipole correction) then relaxed it for up to 12 steps, towards 0.12 eV/Å. Atoms tagged 0 stayed where the potentials put them, and those tagged 2 moved as one body. The undoped stacks' and crystalline oxides' values were calculated beforehand in the DFT code, with the same PAW files. A threshold shift is the vacuum step of a blank, which is the same stack with a layer of HfO₂, less this stack's.", "check_against_measurements": "This method missed its check: for six elements, differences between mean shifts were 0.32 V off, where 0.25 was allowed and predicting no change gives 0.44. That supports a large change's direction, and not its size. The other quantities are unchecked. No measured shift was compared for Nb. Measured with Sc alone, in other stacks: −0.05 V for a whole film of its oxide, with fixed charge taken out (Adachi et al., ECS Transactions 11(4), 157, 2007).", "limits": "There is no silicon channel, gate metal or fixed charge, and the layer was put at the interface by hand. The potentials have no explicit long-range electrostatics. PET-MAD's energies favour large dipoles more than r²SCAN's do, so it probably exaggerates differences between layers. The slab's free faces can set its gap. The melt's height is fixed by an assumed volume for each oxide, which the added thickness mostly repeats.", "note": "This is one small glass. Its step scatters from glass to glass by 0.6 to 1.2 V, depending on the layer, so only the mean of many is a prediction. A state's shares are as the DFT code divides it among the atoms, and another division would give other shares.", "zero_of_the_shifts": "The blank only adds HfO₂ to HfO₂, which should shift nothing, yet its vacuum step lies 0.26 ± 0.05 V from that of the stack with no layer, for an unknown cause. So the zero of these shifts is unsure by about that much, and those from the blank were mostly more negative than the measured ones. This layer's mean shift is negative from the blank and positive from the stack with no layer, so the calculation doesn't show which way it moves a threshold.", "threshold_shift_of_all_cells_V": {"mean": -0.205, "standard_error": 0.066, "cells": 126, "mean_from_the_stack_with_no_layer": 0.056}, "r2SCAN": {"vacuum_step_hafnia_less_silica_eV": -1.407, "slab_gap_eV": 2.844, "highest_filled_state_shares": {"Si": 0.0, "O": 0.95, "Hf": 0.04, "Nb": 0.0, "Sc": 0.0}, "lowest_empty_state_shares": {"Si": 0.02, "O": 0.32, "Hf": 0.01, "Nb": 0.66, "Sc": 0.0}, "threshold_shift_V": -0.133, "largest_force_left_eV_per_angstrom": 0.116, "dopants": {"Nb": {"effective_coordination_number": 4.58, "oxygen_bond_angstrom": 1.909, "share_of_its_oxygens_on_Si": 0.3, "share_of_its_oxygens_on_Hf": 0.59}, "Sc": {"effective_coordination_number": 5.28, "oxygen_bond_angstrom": 2.113, "share_of_its_oxygens_on_Si": 0.0, "share_of_its_oxygens_on_Hf": 1.0}}, "Si_O_Si_bridges": 41, "oxygens_on_one_Si": 14, "O_O_bonds": 0}, "structure_from_the_learned_potentials": {"cell_angstrom": [10.5, 10.5, 30.0], "elements": "Si O Si O O O O Si Si Si O Si Si O O O O O Si O O O Si Si O O Si O O Si Si O Si O O O O O Si O O Si O O O O O Si Si O O O O Si Si O O O O O O Si Si O O O O Si O Si O O O Hf Hf O Hf Hf O Hf Hf O O O O O O O O O Hf Hf Hf O O O O O O O Hf Hf Hf Hf O O O O Hf O O O Hf O O Hf O O O O O Hf O O O O O Hf O O O O Hf O Hf Hf Hf Hf O O O O O Hf O Nb O O O O O O O O Sc O O Nb Nb Sc O Nb O O O O O Nb O Nb", "tags": "11111001000011011001110101010110000100111000010100101100000111001011101122211121121121111122211112121112121211111212221211212212111211111211122111111111111111111111111111", "positions_angstrom": [[6.376, 7.006, 9.699], [7.47, 6.96, 13.254], [4.187, 4.44, 12.361], [3.193, 1.028, 12.118], [7.129, 0.444, 9.756], [4.228, 0.771, 6.115], [3.615, 0.023, 8.469], [0.287, 5.261, 9.788], [8.544, 1.323, 6.23], [1.654, 8.799, 6.735], [7.317, 7.693, 6.212], [6.32, 3.353, 6.267], [8.346, 3.72, 11.138], [7.192, 3.179, 10.166], [10.498, 6.438, 8.656], [3.586, 4.993, 10.924], [9.115, 2.389, 11.708], [3.289, 8.769, 6.566], [4.272, 9.977, 7.084], [6.551, 8.517, 10.286], [2.115, 9.034, 11.439], [5.337, 5.458, 12.868], [1.027, 1.058, 5.946], [5.85, 3.017, 9.276], [3.034, 5.487, 8.132], [4.777, 2.012, 9.965], [7.544, 6.204, 6.854], [6.892, 6.053, 10.874], [8.376, 9.32, 8.095], [4.603, 1.562, 11.524], [2.802, 6.427, 16.876], [3.107, 3.1, 7.241], [0.102, 6.146, 7.076], [7.594, 2.522, 5.682], [7.888, 10.376, 5.815], [10.051, 7.641, 13.084], [9.104, 5.886, 6.547], [1.35, 9.315, 8.276], [1.983, 0.137, 11.561], [9.608, 0.125, 10.217], [9.416, 4.614, 10.342], [2.081, 4.222, 7.776], [1.308, 1.248, 7.552], [0.946, 4.78, 6.769], [2.177, 1.953, 5.168], [0.679, 0.319, 12.517], [8.712, 1.345, 7.875], [6.699, 9.963, 10.974], [7.343, 9.203, 6.815], [6.665, 4.953, 6.274], [3.614, 10.45, 17.084], [1.139, 9.95, 5.688], [5.509, 0.227, 11.739], [4.05, 5.485, 9.428], [8.544, 0.18, 8.999], [5.803, 9.532, 7.207], [6.145, 2.661, 7.745], [0.892, 7.412, 6.426], [7.179, 6.339, 8.433], [4.059, 7.329, 16.338], [1.209, 4.039, 9.17], [8.764, 7.439, 14.094], [2.012, 0.276, 8.663], [4.918, 3.121, 5.43], [1.017, 6.04, 10.998], [10.025, 1.533, 5.586], [1.709, 0.811, 10.119], [6.856, 5.735, 12.45], [5.228, 4.472, 9.089], [3.613, 2.255, 5.941], [4.764, 6.938, 9.466], [7.891, 9.941, 12.108], [2.033, 9.591, 22.983], [9.039, 7.92, 24.114], [0.3, 5.483, 22.505], [2.053, 4.86, 19.481], [9.064, 2.613, 21.906], [7.534, 10.354, 15.595], [9.048, 4.494, 23.011], [3.786, 3.902, 19.119], [5.003, 8.044, 20.467], [7.289, 6.675, 24.241], [6.785, 1.858, 15.273], [8.773, 10.058, 19.487], [5.537, 1.528, 23.688], [9.039, 6.239, 15.174], [8.438, 8.844, 14.757], [5.56, 10.045, 15.412], [7.016, 2.758, 17.767], [6.982, 8.778, 20.707], [3.78, 0.192, 23.521], [7.281, 0.192, 23.532], [5.536, 7.928, 24.107], [3.05, 8.698, 20.482], [7.388, 1.038, 21.677], [10.422, 8.021, 16.724], [3.844, 3.61, 21.29], [3.791, 9.114, 24.824], [3.686, 5.061, 17.323], [9.039, 1.524, 23.704], [0.465, 3.703, 19.126], [10.046, 9.505, 18.039], [5.53, 2.541, 21.894], [3.799, 5.486, 22.504], [3.807, 6.229, 20.63], [2.038, 1.528, 23.686], [7.643, 5.917, 20.496], [2.028, 7.021, 22.307], [5.721, 6.049, 17.149], [3.685, 1.079, 21.703], [9.105, 2.989, 19.743], [5.206, 7.378, 18.665], [2.107, 2.56, 21.903], [5.55, 4.5, 23.001], [10.352, 5.201, 17.876], [0.278, 0.19, 23.531], [5.53, 7.02, 22.301], [3.789, 6.673, 24.244], [1.783, 5.739, 15.832], [0.285, 9.11, 24.832], [5.115, 9.809, 19.345], [6.845, 0.235, 19.636], [7.278, 9.113, 24.832], [1.251, 0.012, 18.591], [2.048, 4.498, 23.002], [0.29, 6.669, 24.25], [7.296, 3.597, 21.53], [7.304, 5.484, 22.503], [0.353, 3.523, 21.453], [6.704, 10.478, 17.549], [6.631, 7.726, 16.601], [5.538, 9.593, 22.972], [5.156, 8.995, 17.278], [0.352, 8.593, 20.122], [2.26, 3.903, 15.154], [8.759, 7.876, 20.447], [7.327, 4.06, 19.395], [2.035, 7.923, 24.112], [0.11, 6.023, 20.589], [5.965, 2.193, 19.951], [0.459, 0.95, 21.654], [9.042, 7.017, 22.306], [9.033, 9.587, 22.986], [1.882, 6.946, 20.06], [5.54, 4.793, 18.975], [2.33, 1.292, 17.572], [2.395, 7.015, 13.383], [6.066, 4.671, 15.639], [7.802, 4.403, 12.509], [8.783, 7.661, 18.486], [3.311, 2.298, 15.644], [4.913, 2.956, 12.29], [9.238, 3.27, 15.964], [1.223, 0.641, 16.035], [4.921, 1.343, 16.198], [2.135, 7.21, 18.115], [3.987, 2.271, 17.997], [9.382, 6.488, 17.048], [7.378, 3.452, 16.143], [1.675, 10.085, 20.54], [9.222, 0.373, 16.765], [10.305, 1.717, 15.476], [3.039, 4.329, 13.451], [9.127, 0.909, 14.142], [0.773, 2.859, 14.379], [1.074, 2.853, 17.273], [7.718, 5.247, 17.6], [1.253, 7.477, 12.228], [2.0, 2.287, 19.671], [9.37, 0.629, 12.144]]}, "structure_after_r2SCAN": {"cell_angstrom": [10.5, 10.5, 30.0], "elements": "Si O Si O O O O Si Si Si O Si Si O O O O O Si O O O Si Si O O Si O O Si Si O Si O O O O O Si O O Si O O O O O Si Si O O O O Si Si O O O O O O Si Si O O O O Si O Si O O O Hf Hf O Hf Hf O Hf Hf O O O O O O O O O Hf Hf Hf O O O O O O O Hf Hf Hf Hf O O O O Hf O O O Hf O O Hf O O O O O Hf O O O O O Hf O O O O Hf O Hf Hf Hf Hf O O O O O Hf O Nb O O O O O O O O Sc O O Nb Nb Sc O Nb O O O O O Nb O Nb", "tags": "11111001000011011001110101010110000100111000010100101100000111001011101122211121121121111122211112121112121211111212221211212212111211111211122111111111111111111111111111", "positions_angstrom": [[6.374, 7.014, 9.695], [7.465, 7.008, 13.196], [4.194, 4.443, 12.34], [3.176, 1.094, 12.097], [7.119, 0.441, 9.74], [4.228, 0.771, 6.115], [3.615, 0.023, 8.469], [0.294, 5.273, 9.798], [8.544, 1.323, 6.23], [1.654, 8.799, 6.735], [7.317, 7.693, 6.212], [6.32, 3.353, 6.267], [8.348, 3.731, 11.143], [7.199, 3.187, 10.163], [10.498, 6.438, 8.656], [3.567, 4.977, 10.909], [9.105, 2.402, 11.73], [3.289, 8.769, 6.566], [4.272, 9.977, 7.084], [6.557, 8.52, 10.288], [2.169, 9.057, 11.488], [5.321, 5.494, 12.824], [1.027, 1.058, 5.946], [5.857, 3.03, 9.274], [3.034, 5.487, 8.132], [4.771, 2.025, 9.942], [7.544, 6.204, 6.854], [6.901, 6.048, 10.849], [8.376, 9.32, 8.095], [4.599, 1.584, 11.502], [2.821, 6.438, 16.818], [3.107, 3.1, 7.241], [0.102, 6.146, 7.076], [7.594, 2.522, 5.682], [7.888, 10.376, 5.815], [10.055, 7.696, 13.076], [9.104, 5.886, 6.547], [1.35, 9.315, 8.276], [1.988, 0.156, 11.568], [9.589, 0.133, 10.231], [9.426, 4.615, 10.348], [2.081, 4.222, 7.776], [1.308, 1.248, 7.552], [0.946, 4.78, 6.769], [2.177, 1.953, 5.168], [0.684, 0.339, 12.521], [8.712, 1.345, 7.875], [6.686, 9.973, 10.968], [7.343, 9.203, 6.815], [6.665, 4.953, 6.274], [3.7, 10.478, 17.169], [1.139, 9.95, 5.688], [5.468, 0.223, 11.702], [4.05, 5.486, 9.426], [8.544, 0.18, 8.999], [5.803, 9.532, 7.207], [6.145, 2.661, 7.745], [0.892, 7.412, 6.426], [7.179, 6.339, 8.433], [4.068, 7.354, 16.288], [1.215, 4.051, 9.176], [8.755, 7.459, 14.058], [2.012, 0.276, 8.663], [4.918, 3.121, 5.43], [1.017, 6.076, 10.995], [10.025, 1.533, 5.586], [1.692, 0.799, 10.115], [6.846, 5.763, 12.429], [5.239, 4.486, 9.085], [3.613, 2.255, 5.941], [4.76, 6.942, 9.473], [7.853, 9.99, 12.128], [1.998, 9.478, 22.924], [9.004, 7.807, 24.055], [0.265, 5.37, 22.446], [1.962, 4.811, 19.428], [9.03, 2.507, 21.859], [7.585, 10.423, 15.551], [9.014, 4.381, 22.952], [3.759, 4.015, 19.128], [5.016, 7.947, 20.409], [7.255, 6.562, 24.183], [6.782, 1.889, 15.156], [8.816, 9.931, 19.458], [5.503, 1.415, 23.629], [9.024, 6.213, 15.094], [8.41, 8.837, 14.768], [5.621, 10.075, 15.476], [6.637, 2.812, 17.52], [7.009, 8.637, 20.669], [3.746, 0.08, 23.462], [7.247, 0.079, 23.473], [5.502, 7.816, 24.048], [3.066, 8.597, 20.471], [7.362, 0.918, 21.633], [10.455, 7.944, 16.652], [3.817, 3.494, 21.237], [3.757, 9.002, 24.765], [3.706, 5.066, 17.274], [9.005, 1.411, 23.645], [0.404, 3.609, 19.074], [10.105, 9.406, 18.009], [5.512, 2.423, 21.824], [3.765, 5.374, 22.445], [3.777, 6.078, 20.547], [2.004, 1.415, 23.627], [7.637, 5.78, 20.442], [1.994, 6.908, 22.248], [5.766, 6.016, 17.112], [3.636, 0.961, 21.636], [9.05, 2.87, 19.652], [5.157, 7.31, 18.608], [2.055, 2.454, 21.838], [5.515, 4.388, 22.942], [10.346, 5.124, 17.816], [0.244, 0.077, 23.472], [5.495, 6.907, 22.242], [3.755, 6.56, 24.186], [1.805, 5.716, 15.793], [0.25, 8.997, 24.773], [5.165, 9.715, 19.324], [6.911, 0.1, 19.627], [7.244, 9.0, 24.773], [1.302, -0.094, 18.556], [2.014, 4.385, 22.943], [0.255, 6.556, 24.192], [7.265, 3.485, 21.486], [7.27, 5.372, 22.444], [0.297, 3.44, 21.394], [6.751, 10.539, 17.552], [6.682, 7.685, 16.632], [5.504, 9.48, 22.913], [5.191, 8.972, 17.226], [0.38, 8.506, 20.098], [2.344, 3.868, 15.176], [8.79, 7.737, 20.387], [7.269, 3.907, 19.302], [2.001, 7.81, 24.053], [0.052, 5.968, 20.542], [6.058, 2.1, 19.878], [0.413, 0.858, 21.61], [9.008, 6.904, 22.247], [8.998, 9.474, 22.927], [1.849, 6.879, 20.014], [5.548, 4.794, 18.981], [2.375, 1.265, 17.605], [2.389, 6.968, 13.378], [6.124, 4.806, 15.45], [7.794, 4.431, 12.506], [8.83, 7.561, 18.424], [3.426, 2.334, 15.8], [4.952, 2.978, 12.253], [9.201, 3.159, 16.009], [1.332, 0.61, 16.004], [5.106, 1.438, 16.474], [2.144, 7.177, 18.08], [3.944, 2.286, 18.173], [9.405, 6.422, 16.971], [7.351, 3.513, 15.968], [1.702, 10.006, 20.52], [9.299, 0.282, 16.748], [10.392, 1.684, 15.52], [3.069, 4.293, 13.45], [9.16, 0.906, 14.153], [0.836, 2.836, 14.421], [1.017, 2.751, 17.255], [7.714, 5.126, 17.516], [1.267, 7.5, 12.238], [1.883, 2.19, 19.667], [9.367, 0.64, 12.158]]}, "run_times": ["melt and quench of 2 cells with the learned potential PET-MAD, 64 runs (170 atoms): 2,147 to 6,907 s each on 4 vCPUs (AMD EPYC, Intel Xeon).", "r²SCAN relaxation, 126 runs (170 atoms): 148 to 974 s each on 16 vCPUs (AMD EPYC, Intel Xeon).", "HSE06 single point, 4 runs (170 atoms): 543 to 800 s each on 16 vCPUs (AMD EPYC, Intel Xeon)."]}